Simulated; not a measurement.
{"formula": "Sm(NH2SO3)3·H2O", "space_group": "P-1", "property": "orbital make-up of the electronic states", "method": {"name": "r²SCAN+rVV10, with Löwdin's projections of the states", "program": "our DFT code", "known_error": "In our tests on 61 crystals, our DFT code and VASP agreed within 0.05 eV on a centre and 1 point on a share nine times in ten, but another choice of orbitals often changes a share by 10 to 60% of itself, and typically moves a centre by 0.1 eV, or by 0.3 for an early metal's d and 0.7 for a metal's p."}, "notes": ["Our DFT code projects the states on free atoms' orbitals, made orthogonal by Löwdin's method, and our own script averages over energy, so counts and shares are approximate.", "A shell's centre is the mean energy of the middle 80% of its filled states, over all its element's atoms, and its marks are the means around their 10% and 90% points. Its count includes its share of the bonds, so a formally empty shell has one too.", "What a shell has below the lowest energy that is counted, as in the 2s bands of N, O and F, is left out, so its count can be short.", "Energies are from the valence-band top, and states are counted down to −12 eV. A shell may have gaps between its marks, so its centre is a mean and needn't be a level. Weight in a distant band can pull a mark far out, and the centre too.", "The shares of the highest filled and the lowest empty state are means over any states that are degenerate with them. Those within 0.3 eV can differ, since a flatter band nearby can outweigh that state.", "The rest of the states lies in shells that aren't named, such as most elements' outer s, or in no orbital, as between the atoms. Most metals' empty p shells aren't projected on, so their neighbours' counts and shares take in part of that weight.", "The d shell of Sm is wide enough to take in part of the neighbours' states, so its weight in the filled states can be too high.", "The remaining notes are on the crystal's structure and ground state.", "Sm is calculated as trivalent, with its 4f electrons held in the core, so their moment and levels are left out. Its PAW file is pslibrary's, regenerated with an added f projector that was set by agreement with VASP.", "Sm's empty 4f level may really lie below the conduction band, and narrow the gap.", "The gap in r²SCAN+rVV10 is usually too narrow, unless a real 4f level lies inside it."], "values": {"filled_shells": {"Sm 5d": {"electrons_per_atom": 1.2, "centre_eV": -4.51, "lower_mark_eV": -8.2, "upper_mark_eV": -1.4}, "N 2p": {"electrons_per_atom": 4.3, "centre_eV": -4.11, "lower_mark_eV": -8.2, "upper_mark_eV": -0.2}, "H 1s": {"electrons_per_atom": 0.4, "centre_eV": -6.67, "lower_mark_eV": -9.2, "upper_mark_eV": -3.7}, "S 3p": {"electrons_per_atom": 1.3, "centre_eV": -6.43, "lower_mark_eV": -7.8, "upper_mark_eV": -3.9}, "O 2p": {"electrons_per_atom": 4.9, "centre_eV": -2.92, "lower_mark_eV": -6.8, "upper_mark_eV": -0.5}}, "shares_within_0.3_eV_of_the_valence_band_top_percent": {"O 2p": 57, "N 2p": 39, "the rest": 3}, "shares_within_0.3_eV_of_the_conduction_band_bottom_percent": {"Sm 5d": 78, "O 2p": 6, "S 3p": 4, "H 1s": 2, "N 2p": 1, "the rest": 10}, "shares_of_the_highest_filled_state_percent": {"O 2p": 50, "N 2p": 46, "the rest": 3}, "shares_of_the_lowest_empty_state_percent": {"Sm 5d": 60, "H 1s": 7, "O 2p": 5, "S 3p": 3, "the rest": 24}}, "structure": {"cell": {"a": 6.694, "b": 9.29, "c": 9.234, "alpha": 69, "beta": 83.77, "gamma": 75.35}, "sites": [["Sm", "2i", 0.1335, 0.0864, 0.1869], ["N", "2i", 0.1293, 0.5725, 0.2351], ["N", "2i", 0.3221, 0.2597, 0.6481], ["N", "2i", 0.436, 0.7272, 0.6557], ["H", "2i", 0.0251, 0.377, 0.7738], ["H", "2i", 0.1849, 0.4122, 0.1543], ["H", "2i", 0.1713, 0.5518, 0.3455], ["H", "2i", 0.3353, 0.3623, 0.0244], ["H", "2i", 0.3686, 0.2495, 0.5421], ["H", "2i", 0.4151, 0.3139, 0.6807], ["H", "2i", 0.421, 0.8112, 0.7056], ["H", "2i", 0.4599, 0.6173, 0.7397], ["S", "2i", 0.2287, 0.758, 0.5576], ["S", "2i", 0.2594, 0.6959, 0.111], ["S", "2i", 0.3006, 0.0938, 0.7812], ["O", "2i", 0.0427, 0.7644, 0.6584], ["O", "2i", 0.1732, 0.7318, 0.96], ["O", "2i", 0.1539, 0.0385, 0.7199], ["O", "2i", 0.2254, 0.9136, 0.4382], ["O", "2i", 0.2333, 0.8383, 0.1507], ["O", "2i", 0.2211, 0.1407, 0.9158], ["O", "2i", 0.2314, 0.3313, 0.1046], ["O", "2i", 0.2655, 0.6271, 0.5014], ["O", "2i", 0.4734, 0.6056, 0.1274], ["O", "2i", 0.505, 0.0273, 0.1852]], "relaxed_in": "r²SCAN+rVV10", "starting_structure": "a calculated one from the Materials Project"}, "ground_state": {"method": "r²SCAN+rVV10", "program": "our DFT code", "energy_above_hull_meV_per_atom": 73, "magnetic_order_without_4f_moments": "none"}, "run_times": {"this_property": ["Our DFT code, r²SCAN+rVV10 single point with density of states (50 atoms, 36 k-points, 441-point k-mesh for the density of states): 2.6 min on 16 vCPUs (AMD EPYC)."]}}